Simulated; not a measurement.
{"formula": "Nb2Ir2InBi", "space_group": "I-42d", "property": "orbital make-up of the electronic states", "method": {"name": "r²SCAN, with Löwdin's projections of the states", "program": "our DFT code", "known_error": "In our tests on 61 crystals, our DFT code and VASP agreed within 0.05 eV on a centre and 1 point on a share nine times in ten, but another choice of orbitals often changes a share by 10 to 60% of itself, and typically moves a centre by 0.1 eV, or by 0.3 for an early metal's d and 0.7 for a metal's p."}, "notes": ["Our DFT code projects the states on free atoms' orbitals, made orthogonal by Löwdin's method, and our own script averages over energy, so counts and shares are approximate.", "A shell's centre is the mean energy of the middle 80% of its filled states, over all its element's atoms, and its marks are the means around their 10% and 90% points. Its count includes its share of the bonds, so a formally empty shell has one too.", "Energies are from the valence-band top, and states are counted down to −12 eV, or −17 for Nb 4d, In 5s, In 5p, Bi 6s and Bi 6p. A shell may have gaps between its marks, so its centre is a mean and needn't be a level. Weight in a distant band can pull a mark far out, and the centre too.", "The shares of the highest filled and the lowest empty state are means over any states that are degenerate with them. Those within 0.3 eV can differ, since a flatter band nearby can outweigh that state.", "The rest of the states lies in shells that aren't named, such as most elements' outer s, or in no orbital, as between the atoms. Most metals' empty p shells aren't projected on, so their neighbours' counts and shares take in part of that weight.", "These states are calculated without spin–orbit coupling, which would split Bi 6p, In 5p and Ir 5d.", "The remaining notes are on the crystal's structure and ground state.", "In an intermetallic compound, boride, carbide or silicide of a transition metal, the gap in r²SCAN can be too wide as well as too narrow."], "values": {"filled_shells": {"Nb 4d": {"electrons_per_atom": 4.1, "centre_eV": -2.21, "lower_mark_eV": -5.1, "upper_mark_eV": -0.5}, "Ir 5d": {"electrons_per_atom": 8.0, "centre_eV": -3.01, "lower_mark_eV": -4.6, "upper_mark_eV": -1.6}, "In 5s": {"electrons_per_atom": 1.1, "centre_eV": -6.04, "lower_mark_eV": -7.4, "upper_mark_eV": -2.1}, "In 5p": {"electrons_per_atom": 2.4, "centre_eV": -2.45, "lower_mark_eV": -5.2, "upper_mark_eV": -0.4}, "Bi 6s": {"electrons_per_atom": 1.6, "centre_eV": -11.86, "lower_mark_eV": -12.3, "upper_mark_eV": -7.1}, "Bi 6p": {"electrons_per_atom": 3.4, "centre_eV": -3.76, "lower_mark_eV": -5.6, "upper_mark_eV": -0.9}}, "shares_within_0.3_eV_of_the_valence_band_top_percent": {"Nb 4d": 38, "In 5p": 27, "Ir 5d": 23, "Bi 6p": 6, "the rest": 6}, "shares_within_0.3_eV_of_the_conduction_band_bottom_percent": {"Nb 4d": 90, "Ir 5d": 3, "Bi 6p": 3, "In 5p": 2, "the rest": 2}, "shares_of_the_highest_filled_state_percent": {"In 5p": 51, "Ir 5d": 18, "Nb 4d": 15, "Bi 6p": 11, "the rest": 6}, "shares_of_the_lowest_empty_state_percent": {"Nb 4d": 98, "Ir 5d": 1, "the rest": 2}}, "structure": {"cell": {"a": 6.257, "c": 12.548}, "sites": [["Nb", "8c", 0, 0, 0.2448], ["Ir", "8d", 0.2481, 0.25, 0.125], ["In", "4a", 0, 0, 0], ["Bi", "4b", 0, 0, 0.5]], "relaxed_in": "r²SCAN", "starting_structure": "a calculated one from the Open Quantum Materials Database"}, "ground_state": {"method": "r²SCAN", "program": "our DFT code", "energy_above_hull_meV_per_atom": 21, "magnetic_order": "none"}, "run_times": {"this_property": ["Our DFT code, r²SCAN single point with density of states (12 atoms, 6×6×6 k-mesh, 10×10×10 k-mesh for the density of states): 36 s on 16 vCPUs (AMD EPYC)."]}}